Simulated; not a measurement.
{"formula": "K3UGe2O8", "space_group": "P-3m1", "property": "refractive index and optical absorption", "method": {"name": "r²SCAN+U by independent particles, moved to HSE06's gap, without excitons, local fields, phonons or spin–orbit coupling", "program": "dft", "known_error": "We have no test on magnets, and in our tests on 54 other crystals with direct gaps over 1.2 eV, it missed the refractive index measured below the gap by 3% on average."}, "notes": ["In a magnet one shift for all transitions is crude, and those within an ion's own shell, which colour many such crystals, are missing. With uranium, spin–orbit coupling could lower the edge by anything from almost nothing to about 1.2 eV, and no value from this spectrum is corrected for that. If p, d or f levels of uranium form a band edge, spin–orbit coupling mixes them, which can brighten a weak or forbidden transition, though not one that parity forbids, and can shrink the spread between polarisations. r²SCAN+U misplaces the f levels of uranium, so the transitions from or to them are unreliable.", "Spin–orbit coupling, which is left out, splits a partly filled f shell, and may change the gap and this spectrum markedly.", "The onsets share the error of HSE06's gap. We have no test on such magnets, and in our tests on four magnetic dioxides of actinides HSE06 missed the measured gap by 0.3 eV on average.", "The remaining notes are on the crystal's structure and ground state.", "The ground state's moments on uranium are the spins alone, without the orbital moments that spin–orbit coupling brings. The real moments on uranium, and their order, may be quite different, or they may vanish.", "In our tests on UO₂, CeO₂ and CeF₃, the gap in r²SCAN+U was about 1 to 3 eV too narrow (against the measured gaps in Chen and Kaltsoyannis, J. Phys. Chem. C 126, 11426, 2022; Lukens et al., Chemical Science, 2023; and Itoh et al., Journal of Luminescence, 2009).", "With spin–orbit coupling a gap in r²SCAN+U is usually too narrow, so it needn't be nearer the real one than the gap without.", "r²SCAN+U can choose the wrong magnetic order, or give one to a crystal that really has none."], "caution": "Some of these results are doubtful; see the notes after them.", "structure": {"cell": {"a": 5.838, "c": 7.615}, "sites": [["K", "1a", 0, 0, 0], ["K", "2d", "1/3", "2/3", 0.3063], ["U", "1b", 0, 0, 0.5], ["Ge", "2d", "1/3", "2/3", 0.7638], ["O", "2d", "1/3", "2/3", 0.9835], ["O", "6i", 0.1729, 0.8271, 0.6631]], "relaxed_in": "r²SCAN+U (U = 1 eV on uranium)", "starting_structure": "a calculated one from the Alexandria database"}, "values": {"refractive_index_at_long_wavelengths": 1.79, "electronic_permittivity": 3.19, "refractive_index_at_589_nm": 1.82, "refractive_index_at_589_nm_by_polarisation": {"across c": 1.81, "along c": 1.86}, "birefringence_at_long_wavelengths": 0.047, "birefringence_at_589_nm": 0.051, "abbe_number": 28, "onset_of_direct_absorption_at_1_per_μm_eV": 3.88, "onset_above_band_gap_eV": 0.04, "onset_of_direct_absorption_at_10_per_μm_eV": 4.19, "direct_absorption_at_589_nm_per_μm": 0, "efficiency_of_an_ideal_solar_cell_0.5_μm_thick_by_direct_absorption_percent": 0.1}, "ground_state": {"method": "r²SCAN+U", "program": "dft", "energy_above_hull_meV_per_atom": 51, "magnetic_order": "antiferromagnetic", "kind_of_order_is_decided_in_this_method": false}, "notes_on_the_results": {"notes": ["Every transition is moved up by 1.27 eV, which makes the least direct gap 3.85 eV, as in HSE06. That is also its band gap, to within 0.02 eV.", "The transition across r²SCAN+U's least direct gap is forbidden or nearly so: its Kane energy 2|p|²/m is under 0.01 eV. The first transition at that point whose mean Kane energy is 1 eV or more lies 3.05 eV higher.", "Some polarisation reaches 1 per μm at 3.86 eV, and at 4.03 eV all of them do, a spread of 0.17 eV. By axis, it is first reached at 3.87 eV across c and 4.03 eV along c. In between, the strongest absorption falls back to 1.2 per μm, at 3.96 eV.", "Up to 11 eV, the mean ε₂, smoothed by 0.1 eV, has 6 peaks, of which the lowest in energy and the most prominent are 0.92 at 4.3 eV, 2.6 at 5.7 eV, 2.3 at 7.1 eV and 3.6 at 10.4 eV.", "The order of its spins splits polarisations that the given structure makes alike, so the spread of the onsets is unsure, and the birefringence may owe something to that order.", "The remaining notes are on the crystal's structure and ground state.", "The magnetic order is undecided, since the lowest states are too close to rank with confidence.", "The gap depends on the order: in r²SCAN+U and on the same k-points, another state, with a net moment of 1.0 μB per formula unit, has a gap that is 0.09 eV narrower."]}, "run_times": {"this_property": ["HSE06 single point with band energies, 2 runs (28 atoms, 18 k-points, bands at 8 k-points, spin-polarised): 6.9 to 12 min each on 16 vCPUs (Intel Xeon).", "PBEsol+U single point, 2 runs (28 atoms, 8 k-points, spin-polarised): 31 to 42 s each on 4 vCPUs (Intel Xeon).", "PBEsol+U search for the lowest filling of the orbitals (28 atoms, 8 k-points, spin-polarised, light settings): 24 s on 4 vCPUs (Intel Xeon).", "r²SCAN+U single point with independent-particle optics, 2 runs (28 atoms, 120 k-points, spin-polarised): 1.9 min (1 k-point for the optics, 71 empty bands) and 27 min (116 empty bands, k·p interpolation between the k-points) on 16 vCPUs.", "Together these used 13 vCPU-hours."]}}